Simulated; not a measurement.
{"formula": "TlHgO", "space_group": "C2/m", "property": "electric field gradients and quadrupole couplings", "method": {"name": "r²SCAN+rVV10", "program": "dft", "known_error": "These runs use's own PAW data, which differ from the ground state's."}, "notes": ["The gradients are for atoms at rest. Vzz is the tensor's principal value of largest size. A coupling is the size of eQVzz/h, for the isotope's tabulated quadrupole moment Q (Stone, IAEA, INDC(NDS)-0833, 2021).", "Spin–orbit coupling is left out, which can move the gradients at and beside Tl and Hg. In our tests it moved some heavy elements' by next to nothing, and Bi's in Bi₂Se₃ by over half.", "We haven't compared a gradient at Tl and Hg with measurement, so the known error doesn't cover it."], "caution": "The crystal's structure or ground state is in some doubt; see the notes after the results.", "values": {"sites": {"Tl": {"Vzz_1e21_V_per_m2": -25.2, "asymmetry": 0.54}, "Hg": {"Vzz_1e21_V_per_m2": -73.7, "asymmetry": 0.05, "Vzz_axis": "towards a neighbouring O", "isotope": "201Hg", "quadrupole_coupling_size_MHz": 690, "highest_NQR_line_MHz": 345}, "O": {"Vzz_1e21_V_per_m2": 8.57, "asymmetry": 0.03, "isotope": "17O", "quadrupole_coupling_size_MHz": 5.31, "highest_NQR_line_MHz": 1.59}}}, "structure": {"cell": {"a": 14.622, "b": 3.594, "c": 5.257, "beta": 91.54}, "sites": [["Tl", "4i", 0.1858, 0, 0.2461], ["Hg", "4i", 0.4355, 0, 0.3304], ["O", "4i", 0.3348, 0, 0.0532]], "relaxed_in": "r²SCAN+rVV10", "starting_structure": "a calculated one from the Open Quantum Materials Database"}, "ground_state": {"method": "r²SCAN+rVV10", "program": "dft", "energy_above_hull_meV_per_atom": 33, "magnetic_order": "none"}, "notes_on_the_results": {"notes": ["The remaining notes are on the crystal's structure and ground state.", "At its size, the gap in r²SCAN+rVV10 is typically 20 to 40% too narrow, by our tests, and can be under half the real one."]}, "run_times": {"this_property": ["r²SCAN+rVV10 single point with electric field gradients (6 atoms, 288 k-points): 17 s on 4 vCPUs (Intel Xeon)."]}}